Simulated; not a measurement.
{"series": "A molecule breaks one of its bonds on a bare surface (the etchant: SF₆)", "what_changes": "the surface and its site", "about": "These values are gathered from the members' own records, and the series may have further members that aren't given here. A pair of members is compared in the methods that have both. The methods disagree on it if two put it in opposite orders, each by more than any stated margin, and it's otherwise too close to tell if one is within that margin. Signs are counted likewise. A percentage is null where the mean size is within the margin. Agreement between methods doesn't show that they're right.", "quantities": [{"quantity": "the barrier from the lowest earlier minimum on the surface to the saddle, in eV", "methods_and_checks": [{"for": ["bare 4H-SiC(11-20)", "bare GaP(110)", "bare InP(110)", "bare NiO(100)", "bare Si(100), with buckled dimers (p(2×2))", "bare Si(111), with adatoms and rest atoms (2×2)", "bare amorphous HfO₂", "bare anatase TiO₂(001)", "bare anatase TiO₂(101)", "bare monoclinic HfO₂(-111)", "bare monoclinic HfO₂(001)", "bare monoclinic WO₃(001)", "bare monoclinic ZrO₂(-111)", "bare monoclinic ZrO₂(001)", "bare rutile TiO₂(110)", "bare tetragonal SrTiO₃(001), SrO-ended", "bare tetragonal SrTiO₃(001), TiO₂-ended", "bare zinc-blende ZnS(110)", "bare α-Al₂O₃(0001)"], "about": "Plane-wave PAW DFT on slabs in the DFT code, with no zero-point terms. A learned potential proposed the structures, r²SCAN+rVV10 converged them, and any other method is a single point on those. This sort of step hasn't been checked against measurements. Where 17 saddles from the same search were set against experiments, mostly for small molecules on silicon and metals, r²SCAN+rVV10's energy from the gas was off by 0.38 eV on average (70% of their mean size), and too low in 16. RPBE has no dispersion term, so can put a state that dispersion binds, as it does a large adsorbed molecule, far too high. The methods' agreement is therefore also counted without it."}, {"for": ["bare Ag(111)", "bare Al(111)", "bare Au(111)", "bare C54-TiSi₂(001)", "bare CoSi₂(111), ending in a Si–Co–Si trilayer", "bare Cu(100)", "bare Cu(110)", "bare Cu(111)", "bare Ir(111)", "bare IrO₂(110)", "bare Mo(110)", "bare Nb(110)", "bare NiAl(110)", "bare NiSi(010), in the setting Pnma, whose b is the shortest axis", "bare Pt(111)", "bare Re(0001)", "bare Rh(111)", "bare Ru(0001)", "bare Ru(10-10)", "bare RuAl(110)", "bare Ta(110)", "bare TaC(100)", "bare TiC(100)", "bare TiN(100)", "bare TiN(111), ending in Ti", "bare W(110)", "bare WC(0001), ending in W", "bare ZrN(100)", "bare θ-TaN(0001), ending in Ta"], "about": "Plane-wave PAW DFT on slabs in the DFT code, with no zero-point terms. A learned potential proposed the structures, r²SCAN+rVV10 converged them, and any other method is a single point on those. This sort of step hasn't been checked against measurements. Where 17 saddles from the same search were set against experiments, mostly for small molecules on silicon and metals, r²SCAN+rVV10's energy from the gas was off by 0.38 eV on average (70% of their mean size), and too low in 16. In a related check of 14 measured bonds of H, O, Cl and I atoms to metals, r²SCAN+rVV10 overbound by a mean 12% (28% in the four with a halogen), where RPBE erred by 5%. RPBE has no dispersion term, so can put a state that dispersion binds, as it does a large adsorbed molecule, far too high. The methods' agreement is therefore also counted without it."}, {"for": ["bare Co(0001)", "bare Ni(100)", "bare Ni(111)", "bare Pd(111)", "bare RuO₂(110)"], "about": "Plane-wave PAW DFT on slabs in the DFT code, with no zero-point terms. A learned potential proposed the structures, r²SCAN+rVV10 converged them, and any other method is a single point on those. This sort of step hasn't been checked against measurements. Where 17 saddles from the same search were set against experiments, mostly for small molecules on silicon and metals, r²SCAN+rVV10's energy from the gas was off by 0.38 eV on average (70% of their mean size), and too low in 16. In a related check of 14 measured bonds of H, O, Cl and I atoms to metals, r²SCAN+rVV10 overbound by a mean 12% (28% in the four with a halogen), where RPBE erred by 5%. The methods' agreement is therefore also counted without them."}]}, {"quantity": "the largest rise on the whole way from the reactants to the products, any desorption included, in eV", "methods_and_checks": [{"for": ["bare 4H-SiC(11-20)", "bare GaP(110)", "bare InP(110)", "bare NiO(100)", "bare Si(100), with buckled dimers (p(2×2))", "bare Si(111), with adatoms and rest atoms (2×2)", "bare amorphous HfO₂", "bare anatase TiO₂(001)", "bare anatase TiO₂(101)", "bare monoclinic HfO₂(-111)", "bare monoclinic HfO₂(001)", "bare monoclinic WO₃(001)", "bare monoclinic ZrO₂(-111)", "bare monoclinic ZrO₂(001)", "bare rutile TiO₂(110)", "bare tetragonal SrTiO₃(001), SrO-ended", "bare tetragonal SrTiO₃(001), TiO₂-ended", "bare zinc-blende ZnS(110)", "bare α-Al₂O₃(0001)"], "about": "Plane-wave PAW DFT on slabs in the DFT code, with no zero-point terms. A learned potential proposed the structures, r²SCAN+rVV10 converged them, and any other method is a single point on those. This sort of step hasn't been checked against measurements. Where 17 saddles from the same search were set against experiments, mostly for small molecules on silicon and metals, r²SCAN+rVV10's energy from the gas was off by 0.38 eV on average (70% of their mean size), and too low in 16. RPBE has no dispersion term, so can put a state that dispersion binds, as it does a large adsorbed molecule, far too high. The methods' agreement is therefore also counted without it."}, {"for": ["bare Ag(111)", "bare Al(111)", "bare Au(111)", "bare C54-TiSi₂(001)", "bare CoSi₂(111), ending in a Si–Co–Si trilayer", "bare Cu(100)", "bare Cu(110)", "bare Cu(111)", "bare Ir(111)", "bare IrO₂(110)", "bare Mo(110)", "bare Nb(110)", "bare NiAl(110)", "bare NiSi(010), in the setting Pnma, whose b is the shortest axis", "bare Pt(111)", "bare Re(0001)", "bare Rh(111)", "bare Ru(0001)", "bare Ru(10-10)", "bare RuAl(110)", "bare Ta(110)", "bare TaC(100)", "bare TiC(100)", "bare TiN(100)", "bare TiN(111), ending in Ti", "bare W(110)", "bare WC(0001), ending in W", "bare ZrN(100)", "bare θ-TaN(0001), ending in Ta"], "about": "Plane-wave PAW DFT on slabs in the DFT code, with no zero-point terms. A learned potential proposed the structures, r²SCAN+rVV10 converged them, and any other method is a single point on those. This sort of step hasn't been checked against measurements. Where 17 saddles from the same search were set against experiments, mostly for small molecules on silicon and metals, r²SCAN+rVV10's energy from the gas was off by 0.38 eV on average (70% of their mean size), and too low in 16. In a related check of 14 measured bonds of H, O, Cl and I atoms to metals, r²SCAN+rVV10 overbound by a mean 12% (28% in the four with a halogen), where RPBE erred by 5%. RPBE has no dispersion term, so can put a state that dispersion binds, as it does a large adsorbed molecule, far too high. The methods' agreement is therefore also counted without it."}, {"for": ["bare Co(0001)", "bare Ni(100)", "bare Ni(111)", "bare Pd(111)", "bare RuO₂(110)"], "about": "Plane-wave PAW DFT on slabs in the DFT code, with no zero-point terms. A learned potential proposed the structures, r²SCAN+rVV10 converged them, and any other method is a single point on those. This sort of step hasn't been checked against measurements. Where 17 saddles from the same search were set against experiments, mostly for small molecules on silicon and metals, r²SCAN+rVV10's energy from the gas was off by 0.38 eV on average (70% of their mean size), and too low in 16. In a related check of 14 measured bonds of H, O, Cl and I atoms to metals, r²SCAN+rVV10 overbound by a mean 12% (28% in the four with a halogen), where RPBE erred by 5%. The methods' agreement is therefore also counted without them."}]}, {"quantity": "the saddle's energy from the gas, in eV", "methods_and_checks": [{"for": ["bare 4H-SiC(11-20)", "bare GaP(110)", "bare InP(110)", "bare NiO(100)", "bare Si(100), with buckled dimers (p(2×2))", "bare Si(111), with adatoms and rest atoms (2×2)", "bare amorphous HfO₂", "bare anatase TiO₂(001)", "bare anatase TiO₂(101)", "bare monoclinic HfO₂(-111)", "bare monoclinic HfO₂(001)", "bare monoclinic WO₃(001)", "bare monoclinic ZrO₂(-111)", "bare monoclinic ZrO₂(001)", "bare rutile TiO₂(110)", "bare tetragonal SrTiO₃(001), SrO-ended", "bare tetragonal SrTiO₃(001), TiO₂-ended", "bare zinc-blende ZnS(110)", "bare α-Al₂O₃(0001)"], "about": "Plane-wave PAW DFT on slabs in the DFT code, with no zero-point terms. A learned potential proposed the structures, r²SCAN+rVV10 converged them, and any other method is a single point on those. This sort of step hasn't been checked against measurements. Where 17 saddles from the same search were set against experiments, mostly for small molecules on silicon and metals, r²SCAN+rVV10's energy from the gas was off by 0.38 eV on average (70% of their mean size), and too low in 16. RPBE has no dispersion term, so can put a state that dispersion binds, as it does a large adsorbed molecule, far too high. The methods' agreement is therefore also counted without it."}, {"for": ["bare Ag(111)", "bare Al(111)", "bare Au(111)", "bare C54-TiSi₂(001)", "bare CoSi₂(111), ending in a Si–Co–Si trilayer", "bare Cu(100)", "bare Cu(110)", "bare Cu(111)", "bare Ir(111)", "bare IrO₂(110)", "bare Mo(110)", "bare Nb(110)", "bare NiAl(110)", "bare NiSi(010), in the setting Pnma, whose b is the shortest axis", "bare Pt(111)", "bare Re(0001)", "bare Rh(111)", "bare Ru(0001)", "bare Ru(10-10)", "bare RuAl(110)", "bare Ta(110)", "bare TaC(100)", "bare TiC(100)", "bare TiN(100)", "bare TiN(111), ending in Ti", "bare W(110)", "bare WC(0001), ending in W", "bare ZrN(100)", "bare θ-TaN(0001), ending in Ta"], "about": "Plane-wave PAW DFT on slabs in the DFT code, with no zero-point terms. A learned potential proposed the structures, r²SCAN+rVV10 converged them, and any other method is a single point on those. This sort of step hasn't been checked against measurements. Where 17 saddles from the same search were set against experiments, mostly for small molecules on silicon and metals, r²SCAN+rVV10's energy from the gas was off by 0.38 eV on average (70% of their mean size), and too low in 16. In a related check of 14 measured bonds of H, O, Cl and I atoms to metals, r²SCAN+rVV10 overbound by a mean 12% (28% in the four with a halogen), where RPBE erred by 5%. RPBE has no dispersion term, so can put a state that dispersion binds, as it does a large adsorbed molecule, far too high. The methods' agreement is therefore also counted without it."}, {"for": ["bare Co(0001)", "bare Ni(100)", "bare Ni(111)", "bare Pd(111)", "bare RuO₂(110)"], "about": "Plane-wave PAW DFT on slabs in the DFT code, with no zero-point terms. A learned potential proposed the structures, r²SCAN+rVV10 converged them, and any other method is a single point on those. This sort of step hasn't been checked against measurements. Where 17 saddles from the same search were set against experiments, mostly for small molecules on silicon and metals, r²SCAN+rVV10's energy from the gas was off by 0.38 eV on average (70% of their mean size), and too low in 16. In a related check of 14 measured bonds of H, O, Cl and I atoms to metals, r²SCAN+rVV10 overbound by a mean 12% (28% in the four with a halogen), where RPBE erred by 5%. The methods' agreement is therefore also counted without them."}]}, {"quantity": "the adsorption energy, in eV", "methods_and_checks": [{"for": ["bare 4H-SiC(11-20)", "bare GaP(110)", "bare InP(110)", "bare NiO(100)", "bare Si(100), with buckled dimers (p(2×2))", "bare Si(111), with adatoms and rest atoms (2×2)", "bare amorphous HfO₂", "bare anatase TiO₂(001)", "bare anatase TiO₂(101)", "bare monoclinic HfO₂(-111)", "bare monoclinic HfO₂(001)", "bare monoclinic WO₃(001)", "bare monoclinic ZrO₂(-111)", "bare monoclinic ZrO₂(001)", "bare rutile TiO₂(110)", "bare tetragonal SrTiO₃(001), SrO-ended", "bare tetragonal SrTiO₃(001), TiO₂-ended", "bare zinc-blende ZnS(110)", "bare α-Al₂O₃(0001)"], "about": "Plane-wave PAW DFT on slabs in the DFT code, with no zero-point terms. A learned potential proposed the structures, r²SCAN+rVV10 converged them, and any other method is a single point on those. This sort of step hasn't been checked against measurements. Where 17 saddles from the same search were set against experiments, mostly for small molecules on silicon and metals, r²SCAN+rVV10's energy from the gas was off by 0.38 eV on average (70% of their mean size), and too low in 16. RPBE has no dispersion term, so can put a state that dispersion binds, as it does a large adsorbed molecule, far too high. The methods' agreement is therefore also counted without it."}, {"for": ["bare Ag(111)", "bare Al(111)", "bare Au(111)", "bare CoSi₂(111), ending in a Si–Co–Si trilayer", "bare Cu(100)", "bare Cu(110)", "bare Cu(111)", "bare Ir(111)", "bare IrO₂(110)", "bare Mo(110)", "bare Nb(110)", "bare NiAl(110)", "bare NiSi(010), in the setting Pnma, whose b is the shortest axis", "bare Pt(111)", "bare Re(0001)", "bare Rh(111)", "bare Ru(0001)", "bare Ru(10-10)", "bare RuAl(110)", "bare Ta(110)", "bare TiC(100)", "bare TiN(111), ending in Ti", "bare W(110)", "bare WC(0001), ending in W", "bare θ-TaN(0001), ending in Ta"], "about": "Plane-wave PAW DFT on slabs in the DFT code, with no zero-point terms. A learned potential proposed the structures, r²SCAN+rVV10 converged them, and any other method is a single point on those. This sort of step hasn't been checked against measurements. Where 17 saddles from the same search were set against experiments, mostly for small molecules on silicon and metals, r²SCAN+rVV10's energy from the gas was off by 0.38 eV on average (70% of their mean size), and too low in 16. In a related check of 14 measured bonds of H, O, Cl and I atoms to metals, r²SCAN+rVV10 overbound by a mean 12% (28% in the four with a halogen), where RPBE erred by 5%. RPBE has no dispersion term, so can put a state that dispersion binds, as it does a large adsorbed molecule, far too high. The methods' agreement is therefore also counted without it."}, {"for": ["bare Co(0001)", "bare Ni(100)", "bare Ni(111)", "bare Pd(111)", "bare RuO₂(110)"], "about": "Plane-wave PAW DFT on slabs in the DFT code, with no zero-point terms. A learned potential proposed the structures, r²SCAN+rVV10 converged them, and any other method is a single point on those. This sort of step hasn't been checked against measurements. Where 17 saddles from the same search were set against experiments, mostly for small molecules on silicon and metals, r²SCAN+rVV10's energy from the gas was off by 0.38 eV on average (70% of their mean size), and too low in 16. In a related check of 14 measured bonds of H, O, Cl and I atoms to metals, r²SCAN+rVV10 overbound by a mean 12% (28% in the four with a halogen), where RPBE erred by 5%. The methods' agreement is therefore also counted without them."}], "members": [{"member": "bare 4H-SiC(11-20)", "note": "Its own record lists a doubt.", "r²SCAN+rVV10": -0.3, "HSE06-D3(BJ)": -0.3, "rev-vdW-DF2": -0.23, "RPBE": 0.2}, {"member": "bare Ag(111)", "note": "Its own record lists a doubt.", "r²SCAN+rVV10": -0.27, "rev-vdW-DF2": -0.17, "RPBE": 0.17}, {"member": "bare Al(111)", "note": "Its own record lists a doubt.", "r²SCAN+rVV10": -0.19, "rev-vdW-DF2": -0.18, "RPBE": 0.06}, {"member": "bare Au(111)", "note": "Its own record lists a doubt.", "r²SCAN+rVV10": -0.28, "rev-vdW-DF2": -0.17, "RPBE": 0.18}, {"member": "bare Co(0001)", "note": "Its own record lists a doubt.", "r²SCAN+rVV10": -0.28, "rev-vdW-DF2": -0.18, "RPBE": 0.18}, {"member": "bare CoSi₂(111), ending in a Si–Co–Si trilayer", "note": "Its own record lists a doubt.", "r²SCAN+rVV10": -0.2, "rev-vdW-DF2": -0.17, "RPBE": 0.08}, {"member": "bare Cu(100)", "note": "Its own record lists a doubt.", "r²SCAN+rVV10": -0.27, "rev-vdW-DF2": -0.16, "RPBE": 0.18}, {"member": "bare Cu(110)", "note": "Its own record lists a doubt.", "r²SCAN+rVV10": -0.28, "rev-vdW-DF2": -0.17, "RPBE": 0.2}, {"member": "bare Cu(111)", "note": "Its own record lists a doubt.", "r²SCAN+rVV10": -0.27, "rev-vdW-DF2": -0.17, "RPBE": 0.18}, {"member": "bare GaP(110)", "note": "Its own record lists a doubt.", "r²SCAN+rVV10": -0.29, "HSE06-D3(BJ)": -0.28, "rev-vdW-DF2": -0.21, "RPBE": 0.2}, {"member": "bare InP(110)", "note": "Its own record lists a doubt.", "r²SCAN+rVV10": -0.3, "HSE06-D3(BJ)": -0.29, "rev-vdW-DF2": -0.22, "RPBE": 0.19}, {"member": "bare Ir(111)", "note": "Its own record lists a doubt.", "r²SCAN+rVV10": -0.31, "rev-vdW-DF2": -0.19, "RPBE": 0.19}, {"member": "bare IrO₂(110)", "note": "Its own record lists a doubt.", "r²SCAN+rVV10": -0.69, "rev-vdW-DF2": -0.39, "RPBE": 0.39}, {"member": "bare Mo(110)", "note": "Its own record lists a doubt.", "r²SCAN+rVV10": -0.27, "rev-vdW-DF2": -0.19, "RPBE": 0.17}, {"member": "bare Nb(110)", "note": "Its own record lists a doubt.", "r²SCAN+rVV10": -0.23, "rev-vdW-DF2": -0.18, "RPBE": 0.16}, {"member": "bare Ni(100)", "note": "Its own record lists a doubt.", "r²SCAN+rVV10": -0.27, "rev-vdW-DF2": -0.18, "RPBE": 0.18}, {"member": "bare Ni(111)", "note": "Its own record lists a doubt.", "r²SCAN+rVV10": -0.28, "rev-vdW-DF2": -0.18, "RPBE": 0.2}, {"member": "bare NiAl(110)", "note": "Its own record lists a doubt.", "r²SCAN+rVV10": -0.21, "rev-vdW-DF2": -0.17, "RPBE": 0.09}, {"member": "bare NiO(100)", "note": "Its own record lists a doubt.", "r²SCAN+rVV10": -0.36, "HSE06-D3(BJ)": -0.28, "rev-vdW-DF2": -0.21, "RPBE": 0.28}, {"member": "bare NiSi(010), in the setting Pnma, whose b is the shortest axis", "note": "Its own record lists a doubt.", "r²SCAN+rVV10": -0.26, "rev-vdW-DF2": -0.19, "RPBE": 0.15}, {"member": "bare Pd(111)", "note": "Its own record lists a doubt.", "r²SCAN+rVV10": -0.33, "rev-vdW-DF2": -0.19, "RPBE": 0.23}, {"member": "bare Pt(111)", "note": "Its own record lists a doubt.", "r²SCAN+rVV10": -0.32, "rev-vdW-DF2": -0.19, "RPBE": 0.2}, {"member": "bare Re(0001)", "note": "Its own record lists a doubt.", "r²SCAN+rVV10": -0.32, "rev-vdW-DF2": -0.2, "RPBE": 0.22}, {"member": "bare Rh(111)", "note": "Its own record lists a doubt.", "r²SCAN+rVV10": -0.33, "rev-vdW-DF2": -0.19, "RPBE": 0.23}, {"member": "bare Ru(0001)", "note": "Its own record lists a doubt.", "r²SCAN+rVV10": -0.31, "rev-vdW-DF2": -0.18, "RPBE": 0.22}, {"member": "bare Ru(10-10)", "note": "Its own record lists a doubt.", "r²SCAN+rVV10": -0.34, "rev-vdW-DF2": -0.2, "RPBE": 0.26}, {"member": "bare RuAl(110)", "note": "Its own record lists a doubt.", "r²SCAN+rVV10": -0.28, "rev-vdW-DF2": -0.2, "RPBE": 0.17}, {"member": "bare RuO₂(110)", "note": "Its own record lists a doubt.", "r²SCAN+rVV10": -0.59, "rev-vdW-DF2": -0.39, "RPBE": 0.37}, {"member": "bare Si(100), with buckled dimers (p(2×2))", "note": "Its own record lists a doubt.", "r²SCAN+rVV10": -0.26, "HSE06-D3(BJ)": -0.27, "rev-vdW-DF2": -0.23, "RPBE": 0.15}, {"member": "bare Si(111), with adatoms and rest atoms (2×2)", "note": "Its own record lists a doubt.", "r²SCAN+rVV10": -0.27, "HSE06-D3(BJ)": -0.27, "rev-vdW-DF2": -0.24, "RPBE": 0.13}, {"member": "bare Ta(110)", "note": "Its own record lists a doubt.", "r²SCAN+rVV10": -0.23, "rev-vdW-DF2": -0.18, "RPBE": 0.11}, {"member": "bare TiC(100)", "note": "Its own record lists a doubt.", "r²SCAN+rVV10": -0.3, "rev-vdW-DF2": -0.21, "RPBE": 0.2}, {"member": "bare TiN(111), ending in Ti", "note": "Its own record lists a doubt.", "r²SCAN+rVV10": -0.21, "rev-vdW-DF2": -0.19, "RPBE": 0.17}, {"member": "bare W(110)", "note": "Its own record lists a doubt.", "r²SCAN+rVV10": -0.28, "rev-vdW-DF2": -0.19, "RPBE": 0.17}, {"member": "bare WC(0001), ending in W", "note": "Its own record lists a doubt.", "r²SCAN+rVV10": -0.29, "rev-vdW-DF2": -0.2, "RPBE": 0.17}, {"member": "bare amorphous HfO₂", "note": "Its own record lists a doubt.", "r²SCAN+rVV10": -0.57, "HSE06-D3(BJ)": -0.45, "rev-vdW-DF2": -0.35, "RPBE": 0.36}, {"member": "bare anatase TiO₂(001)", "note": "Its own record lists a doubt.", "r²SCAN+rVV10": -0.3, "HSE06-D3(BJ)": -0.26, "rev-vdW-DF2": -0.17, "RPBE": 0.24}, {"member": "bare anatase TiO₂(101)", "r²SCAN+rVV10": -0.36, "HSE06-D3(BJ)": -0.33, "rev-vdW-DF2": -0.23, "RPBE": 0.23}, {"member": "bare monoclinic HfO₂(-111)", "note": "Its own record lists a doubt.", "r²SCAN+rVV10": -0.45, "HSE06-D3(BJ)": -0.39, "rev-vdW-DF2": -0.28, "RPBE": 0.32}, {"member": "bare monoclinic HfO₂(001)", "note": "Its own record lists a doubt.", "r²SCAN+rVV10": -0.45, "HSE06-D3(BJ)": -0.34, "rev-vdW-DF2": -0.24, "RPBE": 0.4}, {"member": "bare monoclinic WO₃(001)", "note": "Its own record lists a doubt.", "r²SCAN+rVV10": -0.48, "HSE06-D3(BJ)": -0.4, "rev-vdW-DF2": -0.3, "RPBE": 0.34}, {"member": "bare monoclinic ZrO₂(-111)", "note": "Its own record lists a doubt.", "r²SCAN+rVV10": -0.44, "HSE06-D3(BJ)": -0.4, "rev-vdW-DF2": -0.28, "RPBE": 0.3}, {"member": "bare monoclinic ZrO₂(001)", "note": "Its own record lists a doubt.", "r²SCAN+rVV10": -0.44, "HSE06-D3(BJ)": -0.35, "rev-vdW-DF2": -0.24, "RPBE": 0.38}, {"member": "bare rutile TiO₂(110)", "note": "Its own record lists a doubt. One of its states has partly filled levels, and so no true spin state.", "r²SCAN+rVV10": -0.49, "HSE06-D3(BJ)": -0.43, "rev-vdW-DF2": -0.31, "RPBE": 0.35}, {"member": "bare tetragonal SrTiO₃(001), SrO-ended", "note": "Its own record lists a doubt.", "r²SCAN+rVV10": -0.27, "HSE06-D3(BJ)": -0.3, "rev-vdW-DF2": -0.2, "RPBE": 0.13}, {"member": "bare tetragonal SrTiO₃(001), TiO₂-ended", "note": "Its own record lists a doubt. One of its states has partly filled levels, and so no true spin state.", "r²SCAN+rVV10": -0.36, "HSE06-D3(BJ)": -0.35, "rev-vdW-DF2": -0.23, "RPBE": 0.22}, {"member": "bare zinc-blende ZnS(110)", "note": "Its own record lists a doubt.", "r²SCAN+rVV10": -0.32, "HSE06-D3(BJ)": -0.29, "rev-vdW-DF2": -0.22, "RPBE": 0.22}, {"member": "bare α-Al₂O₃(0001)", "note": "Its own record lists a doubt.", "r²SCAN+rVV10": -0.46, "HSE06-D3(BJ)": -0.42, "rev-vdW-DF2": -0.31, "RPBE": 0.17}, {"member": "bare θ-TaN(0001), ending in Ta", "note": "Its own record lists a doubt.", "r²SCAN+rVV10": -0.24, "rev-vdW-DF2": -0.16, "RPBE": 0.16}], "agreement": {"margin": 0.03, "rev-vdW-DF2 against r²SCAN+rVV10": {"on_each_member's_sign": {"agree": 49, "disagree": 0}, "on_each_pair's_order": {"agree": 498, "disagree": 13, "too_close_to_tell": 665}, "mean_difference": 0.112, "mean_absolute_difference_as_percent_of_the_mean_size": 34.1, "mean_absolute_difference_in_changes_between_members_as_percent_of_their_mean_size": 59.4}, "HSE06-D3(BJ) against r²SCAN+rVV10": {"on_each_member's_sign": {"agree": 19, "disagree": 0}, "on_each_pair's_order": {"agree": 107, "disagree": 0, "too_close_to_tell": 64}, "mean_difference": 0.0405, "mean_absolute_difference_as_percent_of_the_mean_size": 11.9, "mean_absolute_difference_in_changes_between_members_as_percent_of_their_mean_size": 45.9}, "RPBE against r²SCAN+rVV10": {"on_each_member's_sign": {"agree": 0, "disagree": 49}, "on_each_pair's_order": {"agree": 15, "disagree": 694, "too_close_to_tell": 467}, "mean_difference": 0.542, "mean_absolute_difference_as_percent_of_the_mean_size": 164.9, "mean_absolute_difference_in_changes_between_members_as_percent_of_their_mean_size": 179.2}}}, {"quantity": "the reaction energy, in eV"}]}